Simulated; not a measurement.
{"formula": "Ac2SiI2", "space_group": "R-3m", "property": "refractive index and optical absorption", "method": {"name": "r²SCAN+rVV10 by independent particles, moved to HSE06's gap, without excitons, local fields, phonons or spin–orbit coupling", "program": "dft", "known_error": "In our tests on 54 crystals with direct gaps over 1.2 eV, it missed the refractive index measured below the gap by 3% on average, while Abbe numbers were about a quarter too high, and absorption near the edge was often only half the measured."}, "notes": ["Local fields would lower the index and the absorption most for light polarised perpendicular to its layers. In our tests on four layered semiconductors, that index less the one within the layers was 0.2 to 0.6 too high, so a large birefringence may be half the real one, and a small one many times too small or of the wrong sign. If p, d or f levels of I form a band edge, spin–orbit coupling mixes them, which can brighten a weak or forbidden transition, though not one that parity forbids, and can shrink the spread between polarisations.", "Coordinates of k are in the reciprocal axes of the conventional cell."], "caution": "Some of these results are doubtful; see the notes after them.", "structure": {"cell": {"a": 4.644, "c": 33.037}, "sites": [["Ac", "6c", 0, 0, 0.3856], ["Si", "3a", 0, 0, 0], ["I", "6c", 0, 0, 0.2168]], "relaxed_in": "r²SCAN+rVV10", "starting_structure": "a calculated one from the Alexandria database"}, "values": {"refractive_index_at_long_wavelengths": 3.14, "electronic_permittivity": 9.84, "refractive_index_at_589_nm": 2.32, "refractive_index_at_589_nm_by_polarisation": {"across c": 1.97, "along c": 2.93}, "birefringence_at_long_wavelengths": 0.661, "birefringence_at_589_nm": 0.971, "abbe_number": null, "onset_of_direct_absorption_at_1_per_μm_eV": 0.83, "onset_above_band_gap_eV": 0.0, "onset_of_direct_absorption_at_10_per_μm_eV": 0.86, "direct_absorption_at_589_nm_per_μm": 18, "efficiency_of_an_ideal_solar_cell_0.5_μm_thick_by_direct_absorption_percent": 26.5}, "ground_state": {"method": "r²SCAN+rVV10", "program": "dft", "energy_above_hull_meV_per_atom": 0, "magnetic_order": "none"}, "notes_on_the_results": {"notes": ["Every transition is moved up by 0.23 eV, which makes the least direct gap 0.83 eV, as in HSE06. That is also its band gap.", "The transition across r²SCAN+rVV10's least direct gap, at the zone-boundary point k = (0.5, 0, 0.5), is weak: its Kane energy 2|p|²/m is 0.82 eV, as a mean over polarisations (1.2 across c and 0.00 along c). No transition at that point up to 3.0 eV higher has a mean Kane energy of 1 eV. But absorption is strong just above that gap, so the transition across the least direct gap doesn't describe the edge.", "Some polarisation reaches 1 per μm at 0.83 eV, and at 1.03 eV all of them do, a spread of 0.20 eV. By axis, it is first reached at 0.83 eV across c and 1.03 eV along c.", "Up to 8 eV, the mean ε₂, smoothed by 0.1 eV, has 5 peaks, of which the lowest in energy and the most prominent are 9.1 at 1.0 eV, 9.5 at 4.7 eV, 6.4 at 6.2 eV and 5.5 at 7.7 eV.", "Light of 589 nm lies above the direct gap, so the index there is the real part of a complex one, which we haven't tested and which can change fast with the wavelength. The mean index doesn't rise from 656 nm to 486, where it is 2.68 and 2.11, so it has no Abbe number.", "Sunlight (AM1.5G) offers 52.8 mA/cm² above the band gap of 0.83 eV, of which a film 500 nm thick on a mirror, with no reflection at its front, absorbs 52.7. With only the radiative loss of a perfect absorber with that gap, a film's efficiency would be 26.5%.", "Spin–orbit coupling, which is left out, narrows the least direct gap by 0.09 eV, and may move the onsets by as much.", "The onsets share the error of HSE06's gap. In our tests on 27 semiconductors to which it gave under 1 eV, HSE06 missed the measured gap by 0.2 eV on average.", "The remaining notes are on the crystal's structure and ground state.", "The crystal's relaxation moved far from the starting structure.", "The crystal's relaxation began in space group C2/m with 5 atoms in the primitive cell, and ended within 0.03 Å of the higher symmetry of space group R-3m.", "At its size, the gap in r²SCAN+rVV10 is typically 20 to 40% too narrow, by our tests, and can be under half the real one."]}, "run_times": {"this_property": ["HSE06 single point with band energies (5 atoms, 72 k-points, bands at 3 k-points): 27 s on 16 vCPUs (AMD EPYC).", "r²SCAN+rVV10 single point with independent-particle optics, 2 runs (5 atoms, 192 k-points): 37 s (1 k-point for the optics, 34 empty bands) and 5.9 min (59 empty bands, k·p interpolation between the k-points) on 4 vCPUs (AMD EPYC).", "Together these used 33 vCPU-minutes."]}}